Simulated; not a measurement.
{"material": "amorphous SiO₂/largely crystalline HfO₂ with an oxide layer of 75% Gd and 25% Th", "family": "dipole layers between amorphous silica and largely crystalline hafnia", "design": {"dopant": "Gd", "codopant": "Th", "share": 25}, "added_cations_1e14_per_cm2": {"Gd": 5.44, "Th": 1.81}, "method": "Learned potentials made this structure. NEP89 quenched the two films, and PET-MAD relaxed them, and then, with every mass set to 25 u, melted the middle of the stack at 5000 K, held it at 3200 K for 4.5 ps, cooled it to 1400 K in 9 ps and then to 100 K, and relaxed it. r²SCAN in VASP at 420 eV (PAW, Γ point, dipole correction) then relaxed it for up to 12 steps, towards 0.12 eV/Å. Atoms tagged 0 stayed where the potentials put them, and those tagged 2 moved as one body. A threshold shift is the vacuum step of a blank, which is the same stack with a layer of HfO₂, less this stack's. The learned potential is poor for open 4f shells, so it melted Y in place of Gd, and only the DFT relaxation tells the two apart. There Gd is trivalent, with its 4f electrons held in the core, so their levels are left out of the gap. Our DFT code has no PAW file of Eu, Gd or Yb with 4f in the core, so VASP calculated these cells. The undoped ones are our DFT code's.", "check_against_measurements": "This method missed its check: for six elements, differences between mean shifts were 0.32 V off, where 0.25 was allowed and predicting no change gives 0.44. That supports a large change's direction, and not its size. The other quantities are unchecked. Measured with Gd alone, in other stacks: about −0.35 V from a cap of unknown dose, though +0.11 V without the gate's silicon overlayer (Caraveo-Frescas et al., Applied Physics Letters, 2012). No measured shift was compared for Th.", "limits": "There is no silicon channel, gate metal or fixed charge, and the layer was put at the interface by hand. The potentials have no explicit long-range electrostatics. PET-MAD's energies favour large dipoles more than r²SCAN's do, so it probably exaggerates differences between layers. The slab's free faces can set its gap. The melt's height is fixed by an assumed volume for each oxide, which the added thickness mostly repeats.", "note": "This is one small glass. Its step scatters from glass to glass by 0.6 to 1.2 V, depending on the layer, so only the mean of many is a prediction. A state's shares are of its weight inside VASP's PAW spheres, and another division would give other shares.", "zero_of_the_shifts": "The blank only adds HfO₂ to HfO₂, which should shift nothing, yet its vacuum step lies 0.26 ± 0.05 V from that of the stack with no layer, for an unknown cause. So the zero of these shifts is unsure by about that much, and those from the blank were mostly more negative than the measured ones.", "threshold_shift_of_all_cells_V": {"mean": -0.355, "standard_error": 0.073, "cells": 128, "mean_from_the_stack_with_no_layer": -0.09}, "r2SCAN": {"vacuum_step_hafnia_less_silica_eV": -0.833, "slab_gap_eV": 4.462, "highest_filled_state_shares": {"Si": 0.0, "O": 0.95, "Hf": 0.05, "Gd": 0.0, "Th": 0.0}, "lowest_empty_state_shares": {"Si": 0.07, "O": 0.26, "Hf": 0.17, "Gd": 0.32, "Th": 0.18}, "threshold_shift_V": -0.783, "largest_force_left_eV_per_angstrom": 0.163, "dopants": {"Gd": {"effective_coordination_number": 4.71, "oxygen_bond_angstrom": 2.262, "share_of_its_oxygens_on_Si": 0.41, "share_of_its_oxygens_on_Hf": 0.56}, "Th": {"effective_coordination_number": 5.88, "oxygen_bond_angstrom": 2.355, "share_of_its_oxygens_on_Si": 0.2, "share_of_its_oxygens_on_Hf": 0.6}}, "Si_O_Si_bridges": 42, "oxygens_on_one_Si": 12, "O_O_bonds": 0}, "structure_from_the_learned_potentials": {"cell_angstrom": [10.5, 10.5, 29.0], "elements": "Si O Si O O O O O O Si O O O O Si Si O Si O Si O O O O Si O Si Si O O Si O O Si Si Si O O O Si O Si O O O Si Si Si Si O O O O O O O O O O O Si Si O O Si O O Si O O O O Hf O O O O O O O O O O O Hf Hf Hf O Hf O O O O O Hf Hf O O Hf O Hf O O O Hf O O O O Hf Hf O O Hf O O O O Hf Hf O O Hf Hf O O Hf O O Hf O O O Hf Hf O O O Hf O Hf O Hf O Gd O O O Th O O Gd Th Gd O O O O Gd Gd O O O Gd O", "tags": "111010101100101011100001100001100000100110101101111001101110001000011100111121222112111212221112212122221211222122212111211211122111122112212222111111111111111111111", "positions_angstrom": [[3.616, 9.596, 16.252], [10.148, 0.982, 10.033], [3.701, 7.931, 11.287], [9.895, 1.526, 6.04], [1.145, 4.636, 16.574], [2.95, 8.216, 5.317], [8.278, 10.084, 15.839], [3.954, 6.67, 8.742], [8.149, 2.086, 11.403], [8.773, 0.692, 10.849], [7.539, 0.433, 5.271], [5.524, 9.154, 5.242], [2.041, 7.693, 11.046], [8.316, 4.594, 7.683], [8.392, 8.76, 12.73], [4.426, 3.384, 8.565], [5.251, 0.918, 12.132], [7.014, 5.319, 8.497], [1.825, 2.21, 10.454], [0.412, 2.685, 6.582], [1.203, 8.597, 7.229], [1.874, 0.763, 8.207], [1.94, 2.366, 6.166], [6.364, 6.875, 8.27], [8.578, 5.943, 11.277], [10.326, 4.081, 6.018], [7.068, 9.426, 5.713], [8.041, 10.284, 8.312], [0.317, 2.795, 8.211], [4.284, 6.52, 11.769], [1.855, 2.314, 12.096], [9.375, 7.399, 7.263], [2.1, 6.208, 6.812], [9.219, 7.242, 5.645], [4.06, 9.236, 5.972], [2.875, 1.327, 7.017], [0.837, 3.421, 12.644], [3.12, 4.274, 8.237], [8.546, 5.795, 5.32], [7.688, 3.169, 12.537], [8.08, 2.751, 14.021], [1.636, 7.568, 6.039], [9.683, 8.533, 13.724], [5.764, 4.244, 8.212], [7.706, 5.485, 9.98], [4.879, 2.352, 11.614], [8.265, 1.59, 6.148], [5.006, 7.84, 8.606], [0.808, 6.924, 10.333], [4.698, 2.817, 10.078], [7.715, 10.391, 9.867], [0.289, 7.352, 5.112], [3.415, 0.221, 5.973], [8.143, 7.409, 11.804], [4.736, 8.513, 10.093], [9.588, 9.929, 7.976], [1.712, 0.909, 12.866], [6.02, 3.422, 12.289], [9.014, 10.088, 11.982], [7.849, 1.303, 7.727], [10.303, 8.498, 8.026], [2.657, 5.803, 8.286], [1.428, 5.862, 9.307], [7.112, 9.356, 7.345], [8.732, 4.411, 6.139], [4.313, 8.902, 7.523], [8.168, 8.371, 5.111], [0.906, 1.663, 9.235], [3.469, 2.902, 12.343], [10.446, 8.063, 9.567], [4.19, 2.051, 7.663], [7.878, 3.098, 5.646], [7.049, 5.731, 15.837], [5.342, 5.762, 14.838], [0.136, 2.578, 15.402], [7.626, 2.859, 19.732], [0.842, 4.335, 23.888], [4.31, 0.646, 20.245], [4.344, 4.336, 23.888], [0.843, 9.584, 23.889], [9.595, 1.926, 21.879], [6.73, 0.85, 17.845], [3.732, 4.171, 16.687], [7.844, 9.583, 23.888], [9.516, 8.062, 15.71], [4.2, 4.622, 18.569], [6.008, 7.179, 19.768], [4.345, 9.584, 23.888], [2.633, 7.598, 19.779], [6.094, 9.901, 22.068], [6.092, 1.928, 21.879], [9.595, 9.901, 22.068], [2.111, 1.263, 17.875], [2.649, 6.25, 18.24], [0.843, 4.938, 18.548], [2.593, 8.434, 23.459], [4.34, 7.144, 23.826], [5.982, 5.752, 18.149], [9.595, 3.184, 23.461], [3.27, 8.52, 15.022], [4.344, 5.769, 22.358], [7.846, 4.334, 23.889], [7.846, 7.142, 23.829], [4.345, 1.894, 23.835], [9.447, 1.739, 19.743], [2.594, 4.653, 22.07], [0.829, 6.183, 20.204], [5.238, 9.414, 16.387], [9.595, 4.648, 22.066], [6.094, 3.184, 23.462], [9.595, 8.433, 23.46], [7.925, 0.46, 20.299], [0.844, 7.142, 23.832], [4.346, 0.522, 22.363], [2.588, 7.18, 21.875], [4.318, 5.869, 20.256], [0.845, 1.893, 23.834], [8.762, 6.039, 14.853], [7.082, 9.458, 17.263], [9.524, 7.557, 19.529], [2.596, 1.931, 21.88], [4.441, 8.374, 19.605], [0.759, 10.021, 17.818], [2.594, 3.186, 23.463], [0.926, 8.682, 19.504], [9.651, 6.115, 18.186], [2.728, 1.812, 19.718], [6.095, 4.651, 22.07], [6.095, 7.177, 21.876], [6.183, 1.448, 19.663], [7.886, 6.171, 20.251], [10.028, 3.549, 19.032], [0.873, 0.942, 20.196], [7.845, 0.519, 22.361], [0.844, 5.771, 22.359], [7.539, 7.569, 16.431], [0.729, 6.983, 15.359], [7.844, 1.892, 23.831], [0.846, 0.521, 22.362], [6.975, 9.062, 13.395], [7.846, 5.768, 22.359], [9.597, 7.176, 21.877], [6.094, 8.434, 23.458], [2.595, 9.905, 22.071], [2.263, 2.498, 16.134], [7.74, 4.0, 16.609], [3.358, 0.503, 15.423], [9.652, 8.678, 17.752], [0.024, 4.597, 14.37], [8.366, 4.672, 12.312], [4.78, 2.855, 19.133], [1.499, 9.521, 13.83], [2.826, 6.318, 15.893], [5.089, 9.928, 13.674], [10.229, 6.076, 11.216], [9.766, 0.966, 17.918], [3.575, 9.033, 12.462], [2.713, 9.146, 17.52], [8.663, 1.797, 16.029], [8.028, 4.611, 18.696], [0.572, 9.702, 15.825], [2.37, 3.75, 19.258], [2.446, 5.043, 14.153], [4.362, 4.96, 13.088], [7.436, 8.433, 19.077]]}, "structure_after_r2SCAN": {"cell_angstrom": [10.5, 10.5, 29.0], "elements": "Si O Si O O O O O O Si O O O O Si Si O Si O Si O O O O Si O Si Si O O Si O O Si Si Si O O O Si O Si O O O Si Si Si Si O O O O O O O O O O O Si Si O O Si O O Si O O O O Hf O O O O O O O O O O O Hf Hf Hf O Hf O O O O O Hf Hf O O Hf O Hf O O O Hf O O O O Hf Hf O O Hf O O O O Hf Hf O O Hf Hf O O Hf O O Hf O O O Hf Hf O O O Hf O Hf O Hf O Gd O O O Th O O Gd Th Gd O O O O Gd Gd O O O Gd O", "tags": "111010101100101011100001100001100000100110101101111001101110001000011100111121222112111212221112212122221211222122212111211211122111122112212222111111111111111111111", "positions_angstrom": [[3.907, 9.695, 16.25], [10.202, 0.951, 10.02], [3.747, 7.953, 11.243], [9.895, 1.526, 6.04], [1.412, 4.773, 16.506], [2.95, 8.216, 5.317], [8.546, 10.082, 15.76], [3.954, 6.67, 8.742], [8.234, 2.123, 11.313], [8.819, 0.694, 10.823], [7.539, 0.433, 5.271], [5.524, 9.154, 5.242], [2.064, 7.741, 11.065], [8.316, 4.594, 7.683], [8.5, 8.762, 12.724], [4.426, 3.384, 8.565], [5.35, 0.895, 12.01], [7.018, 5.313, 8.506], [1.869, 2.219, 10.448], [0.412, 2.685, 6.582], [1.203, 8.597, 7.229], [1.874, 0.763, 8.207], [1.94, 2.366, 6.166], [6.369, 6.866, 8.251], [8.62, 5.945, 11.28], [10.326, 4.081, 6.018], [7.068, 9.426, 5.713], [8.041, 10.284, 8.312], [0.317, 2.795, 8.211], [4.32, 6.522, 11.668], [1.938, 2.345, 12.094], [9.375, 7.399, 7.263], [2.1, 6.208, 6.812], [9.219, 7.242, 5.645], [4.06, 9.236, 5.972], [2.875, 1.327, 7.017], [0.948, 3.489, 12.609], [3.12, 4.274, 8.237], [8.546, 5.795, 5.32], [7.763, 3.149, 12.487], [8.117, 2.638, 13.943], [1.636, 7.568, 6.039], [9.848, 8.546, 13.642], [5.764, 4.244, 8.212], [7.735, 5.507, 9.977], [4.942, 2.342, 11.578], [8.265, 1.59, 6.148], [5.017, 7.832, 8.588], [0.836, 6.95, 10.351], [4.708, 2.839, 10.067], [7.74, 10.388, 9.868], [0.289, 7.352, 5.112], [3.415, 0.221, 5.973], [8.196, 7.418, 11.799], [4.773, 8.538, 10.055], [9.588, 9.929, 7.976], [1.805, 0.941, 12.871], [6.105, 3.391, 12.231], [9.056, 10.11, 11.97], [7.849, 1.303, 7.727], [10.303, 8.498, 8.026], [2.657, 5.803, 8.286], [1.451, 5.888, 9.326], [7.112, 9.356, 7.345], [8.732, 4.411, 6.139], [4.313, 8.902, 7.523], [8.168, 8.371, 5.111], [0.933, 1.675, 9.241], [3.56, 2.885, 12.351], [10.467, 8.071, 9.566], [4.19, 2.051, 7.663], [7.878, 3.098, 5.646], [7.231, 5.859, 15.771], [5.516, 5.926, 14.771], [0.354, 2.705, 15.365], [7.949, 2.924, 19.597], [1.153, 4.435, 23.762], [4.618, 0.76, 20.128], [4.655, 4.435, 23.762], [1.154, 9.684, 23.763], [9.906, 2.026, 21.753], [7.02, 0.93, 17.724], [4.014, 4.28, 16.581], [8.155, 9.683, 23.762], [9.72, 8.127, 15.654], [4.5, 4.698, 18.456], [6.287, 7.256, 19.659], [4.656, 9.683, 23.762], [2.899, 7.693, 19.67], [6.405, 10.001, 21.943], [6.403, 2.028, 21.753], [9.906, 10.0, 21.942], [2.376, 1.321, 17.792], [2.946, 6.336, 18.144], [1.147, 5.018, 18.484], [2.904, 8.533, 23.333], [4.651, 7.243, 23.7], [6.251, 5.866, 17.987], [9.906, 3.284, 23.335], [3.513, 8.671, 14.983], [4.655, 5.868, 22.232], [8.157, 4.434, 23.763], [8.157, 7.242, 23.703], [4.656, 1.994, 23.71], [9.756, 1.827, 19.641], [2.904, 4.753, 21.944], [1.168, 6.253, 20.117], [5.498, 9.378, 16.461], [9.906, 4.748, 21.94], [6.405, 3.283, 23.336], [9.906, 8.533, 23.334], [8.225, 0.558, 20.188], [1.155, 7.242, 23.707], [4.656, 0.621, 22.237], [2.899, 7.279, 21.749], [4.653, 5.925, 20.14], [1.156, 1.993, 23.708], [8.964, 6.178, 14.798], [7.367, 9.521, 17.22], [9.793, 7.643, 19.442], [2.907, 2.031, 21.755], [4.72, 8.435, 19.524], [1.01, 10.083, 17.722], [2.905, 3.285, 23.337], [1.178, 8.75, 19.419], [9.985, 6.209, 18.109], [3.02, 1.891, 19.604], [6.406, 4.751, 21.945], [6.406, 7.276, 21.751], [6.492, 1.547, 19.546], [8.172, 6.255, 20.137], [10.35, 3.617, 18.921], [1.184, 1.033, 20.102], [8.156, 0.618, 22.235], [1.154, 5.87, 22.233], [7.8, 7.632, 16.434], [0.982, 7.095, 15.215], [8.155, 1.992, 23.705], [1.156, 0.621, 22.236], [7.114, 9.04, 13.457], [8.157, 5.868, 22.233], [9.908, 7.276, 21.751], [6.405, 8.534, 23.333], [2.906, 10.005, 21.946], [2.539, 2.576, 16.043], [7.989, 4.129, 16.436], [3.79, 0.638, 15.466], [9.911, 8.75, 17.674], [0.257, 4.734, 14.367], [8.393, 4.676, 12.306], [5.122, 2.951, 18.989], [1.606, 9.445, 13.693], [3.078, 6.442, 15.824], [5.225, 9.975, 13.644], [10.27, 6.089, 11.234], [10.043, 1.014, 17.843], [3.673, 9.04, 12.425], [2.955, 9.208, 17.477], [8.874, 1.839, 15.932], [8.325, 4.696, 18.548], [0.815, 9.78, 15.746], [2.69, 3.82, 19.14], [2.648, 5.107, 14.114], [4.554, 5.0, 13.04], [7.729, 8.527, 19.03]]}, "run_times": ["melt and quench of 2 cells with the learned potential PET-MAD, 64 runs (165 atoms): 2,091 to 6,829 s each on 4 vCPUs (AMD EPYC, Intel Xeon).", "r²SCAN relaxation in VASP, 128 runs (165 atoms): 1,042 to 4,880 s each on 16 vCPUs (AMD EPYC, Intel Xeon).", "HSE06 single point in VASP, 4 runs (165 atoms): 1,781 to 2,546 s each on 16 vCPUs (AMD EPYC)."]}